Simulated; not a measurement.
{"formula": "FeCoP", "space_group": "P-62m", "property": "Bader charges", "method": {"name": "r²SCAN, with Bader's analysis of the density", "program": "our DFT code", "known_error": "In our tests on over 100 crystals, our DFT code's and VASP's mean charges of an element differed by 0.01 e in the median, and by about 0.3 e at most, in perchlorates, where our DFT code's match a calculation with all the electrons."}, "notes": ["Sites are numbered by element in the order of the structure's list, and are given only where an element's atoms differ by 0.05 e or more.", "A Bader charge is not an oxidation state: in a salt it's usually smaller, and in an alloy it also counts how the atoms share the space.", "Our own script averages the atoms' charges, and gives any maximum of the density on a bond between two like atoms of a non-metal or metalloid to those atoms.", "Electrons between the atoms, as in an electride, count as an atom's unless the density has a maximum there.", "The remaining notes are on the crystal's structure and ground state.", "r²SCAN puts the magnetic metals Cr, Fe and Co too low in energy beside many of their compounds, so one that has been made can seem unstable, most of all where that element is among its competing phases.", "r²SCAN can give a metal moments that are too large, or that the real one lacks, and can choose the wrong order."], "caution": "The crystal's structure or ground state is in some doubt; see the notes after the results.", "structure": {"cell": {"a": 5.68, "c": 3.444}, "sites": [["Fe", "3f", 0.2573, 0, 0], ["Co", "3g", 0.5976, 0, 0.5], ["P", "1b", 0, 0, 0.5], ["P", "2c", "1/3", "2/3", 0]], "relaxed_in": "r²SCAN", "starting_structure": "a calculated one from the Open Quantum Materials Database"}, "values": {"mean_charges_e": {"Fe": 0.28, "Co": 0.35, "P": -0.63}, "charges_of_unlike_sites_e": {"P1": -0.72, "P2": -0.59}, "mean_basin_volumes_Å3": {"Fe": 9.4, "Co": 9.9, "P": 12.8}}, "ground_state": {"method": "r²SCAN", "program": "our DFT code", "energy_above_hull_meV_per_atom": 126, "magnetic_order": "ferromagnetic"}, "notes_on_the_results": {"notes": ["The remaining notes are on the crystal's structure and ground state.", "The crystal lies 126 meV per atom above another structure of this formula, one from the Materials Project in space group Pnma."]}, "run_times": {"this_property": ["Our DFT code, r²SCAN single point with Bader charges (9 atoms, 1,134 k-points, spin-polarised): 3.3 min on 4 vCPUs (Intel Xeon)."]}}